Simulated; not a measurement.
{"formula": "CoIr3", "space_group": "Pmm2", "property": "relaxed structure and formation energy", "method": {"name": "r²SCAN", "program": "dft", "known_error": "On magnetic metals in our tests, it missed measured formation enthalpies by 0.08 eV per atom and volumes by 2% on average. Its competing phases and elements may have used any of our builds. Put on one zero, their energies agreed within 0.13 meV per atom in nine of ten, but about one magnetic run in fifty ended in another state."}, "notes": ["A learned potential took the relaxation's first steps, and DFT finished it. No distortion of lower symmetry was looked for, except any that an order of spins or orbitals brings, so the crystal may be unstable against one.", "The values with spin–orbit coupling rest on a further run, with no atom moved and the spins started along c. All the others leave it out.", "The hull is built from a list of measured and predicted phases of these elements, in the same method. Most of those were relaxed by a learned potential and then loosely by DFT, which in a few left the potential's cell as it was.", "In our tests the cohesive energies of 22 transition metals missed by 0.4 eV per atom on average, and a compound carries its elements' errors in proportion.", "The states at the Fermi level are averaged over about 0.1 eV.", "A label such as Ir1 counts that element's sites, in the structure's order.", "The formation energy is relative to ferromagnetic fcc Co (lower in r²SCAN than its usual form) and fcc Ir.", "r²SCAN puts the magnetic metals Cr, Fe and Co too low in energy beside many of their compounds, so one that has been made can seem unstable, most of all where that element is among its competing phases. In our tests, the formation energies of CoSb, Co₂P, Zr₂Co, HfCo₂, FeGe, FeSi and Cr₃Si lay about 0.1 to 0.2 eV per atom above measured ones, but those of Pt's alloys with Cr or Fe (CrPt₃, FePt, FePt₃ and Fe₃Pt) lay about as far below.", "r²SCAN can give a metal moments that are too large, or that the real one lacks, and can choose the wrong order."], "values": {"formation_energy_eV_per_atom": 0.032, "energy_above_hull_meV_per_atom": 32, "cohesive_energy_eV_per_atom": 6.49, "band_gap_eV": 0.0, "states_at_fermi_level_per_eV_per_atom": 0.78, "unenhanced_sommerfeld_coefficient_mJ_per_K2_per_mol_of_atoms": 1.84, "density_g_per_cm3": 19.4, "volume_Å3_per_atom": 13.6, "magnetic_order": "ferromagnetic", "kind_of_order_is_decided_in_this_method": true, "net_moment_μB_per_formula_unit": 3.01, "formation_energy_with_spin_orbit_eV_per_atom": 0.029, "band_gap_with_spin_orbit_eV": 0.0, "states_at_fermi_level_with_spin_orbit_per_eV_per_atom": 0.83, "dimensions_of_bonding": 3, "is_polar": true, "nearest_neighbours_Å": {"Co–Ir": 2.65, "Ir–Ir": 2.67}, "neighbours": {"Co": "10 Ir at 2.65 to 2.70 Å and 2 Co at 2.70 Å [anticuboctahedron]", "Ir1": "2 Co at 2.65 Å and 10 Ir (6 at 2.67, 2 at 2.70 and 2 at 2.73 Å) [anticuboctahedron]", "Ir2": "8 Ir (6 at 2.67 and 2 at 2.70 Å) and 4 Co (2 at 2.69 and 2 at 2.70 Å) [anticuboctahedron]", "Ir3": "4 Co at 2.66 Å and 8 Ir (4 at 2.67, 2 at 2.70 and 2 at 2.73 Å) [anticuboctahedron]"}, "lowest_mixture_of_other_formulas": [{"formula": "Ir", "share_of_atoms": 0.75}, {"formula": "Co", "share_of_atoms": 0.25}], "energy_above_that_mixture_meV_per_atom": 32}, "structure": {"cell": {"a": 2.701, "b": 4.31, "c": 4.673}, "sites": [["Co", "1a", 0, 0, 0], ["Ir", "1b", 0, 0.5, 0.3283], ["Ir", "1c", 0.5, 0, 0.499], ["Ir", "1d", 0.5, 0.5, 0.8353]], "relaxed_in": "r²SCAN", "before_relaxation": {"source": "a calculated one from the Alexandria database", "space_group": "Pmm2", "cell": {"a": 2.729, "b": 4.336, "c": 4.684}, "sites": [["Co", "1a", 0, 0, 0], ["Ir", "1b", 0, 0.5, 0.3287], ["Ir", "1c", 0.5, 0, 0.5008], ["Ir", "1d", 0.5, 0.5, 0.8368]]}}, "notes_on_the_results": {"notes": ["Another structure of this formula, one built by analogy with a form of NiIr₃, in space group I4/mmm, lies 30 meV per atom below the crystal. That structure has a formation energy of 0.003 eV per atom and 13.6 Å³ per atom, and is listed with 4 atoms in its primitive cell. On its own mesh of k-points, that structure's gap is zero in r²SCAN."]}, "run_times": {"relaxation_and_ground_state": ["The learned potential PET-OMat, first guess at the structure, which DFT may not use (4 atoms): 8 s on 4 vCPUs (Intel Xeon).", "r²SCAN single point, 16 runs: from 9 s (4 atoms, 792 k-points, light settings) to 38 s (8 atoms, 420 k-points, spin-polarised, light settings) on 4 vCPUs (AMD EPYC), summing to 5.6 min.", "r²SCAN single point, 4 runs (spin-polarised): from 17 s (16 atoms, 224 k-points, light settings) to 52 s (16 atoms, 1,014 k-points) on 16 vCPUs (AMD EPYC), summing to 1.9 min.", "r²SCAN relaxation, 7 runs (spin-polarised): from 11 s (4 atoms, 672 k-points, 6 steps) to 3.4 min (16 atoms, 1,014 k-points, 4 steps) on 16 vCPUs, summing to 6.0 min.", "r²SCAN single point with band energies (4 atoms, 4,056 k-points, bands at 624 k-points, spin-polarised): 27 s on 16 vCPUs (AMD EPYC).", "r²SCAN single point with density of states (4 atoms, 2,808 k-points, spin-polarised): 23 s on 16 vCPUs (AMD EPYC).", "r²SCAN+SOC single point with density of states (4 atoms, 2,808 k-points): 55 s on 16 vCPUs (AMD EPYC).", "Together these used 3.0 vCPU-hours."]}}